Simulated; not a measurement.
{"formula": "NaCoAsCl6", "space_group": "P312", "property": "relaxed structure and formation energy", "method": {"name": "r²SCAN+U (U = 2.3 eV on Co)", "program": "dft", "known_error": "On oxides and halides with a U in our tests, it missed measured formation enthalpies by 0.03 eV per atom and volumes by 1% on average. Its competing phases and elements may have used any of our builds. Put on one zero, their energies agreed within 0.13 meV per atom in nine of ten, but about one magnetic run in fifty ended in another state."}, "notes": ["A learned potential took the relaxation's first steps, and DFT finished it. No distortion of lower symmetry was looked for, except any that an order of spins or orbitals brings, so the crystal may be unstable against one.", "The hull is built from a list of measured and predicted phases of these elements, in the same method. Most of those were relaxed by a learned potential and then loosely by DFT, which in a few left the potential's cell as it was.", "The energies of the metals with a U, and of O₂, F₂ and Cl₂, each have a shift that is fitted to measured formation enthalpies.", "The formation energy is relative to bcc Na, Co's fitted energy, black As (not its usual form) and Cl₂'s fitted energy.", "Our list of phases has no other structure of this formula, so none was compared.", "Its gap is called direct or indirect in the zone of the magnetic cell, which is twice as large as the crystal's primitive cell and folds its bands.", "In our tests on five chlorides and bromides, the gap in r²SCAN with a U was up to 1.5 eV too narrow.", "r²SCAN+U can choose the wrong magnetic order, or give one to a crystal that really has none."], "caution": "Some of these results are doubtful; see the notes after them.", "structure": {"cell": {"a": 6.379, "c": 6.124}, "sites": [["Na", "1a", 0, 0, 0], ["Co", "1d", "1/3", "2/3", 0.5], ["As", "1f", "2/3", "1/3", 0.5], ["Cl", "6l", 0.0058, 0.3608, 0.7278]], "relaxed_in": "r²SCAN+U (U = 2.3 eV on Co)", "before_relaxation": {"source": "a calculated one from the Alexandria database", "space_group": "P312", "cell": {"a": 6.425, "c": 6.24}, "sites": [["Na", "1a", 0, 0, 0], ["Co", "1d", "1/3", "2/3", 0.5], ["As", "1f", "2/3", "1/3", 0.5], ["Cl", "6l", 0.0084, 0.3653, 0.7227]]}}, "values": {"formation_energy_eV_per_atom": -1.131, "energy_above_hull_meV_per_atom": 59, "band_gap_eV": 2.81, "gap_is_direct": true, "least_direct_gap_eV": 2.81, "density_g_per_cm3": 2.84, "volume_Å3_per_atom": 23.98, "magnetic_order": "antiferromagnetic", "kind_of_order_is_decided_in_this_method": false, "net_moment_μB_per_formula_unit": 0.0, "dimensions_of_bonding": 3, "is_polar": false, "nearest_neighbours_Å": {"Co–Cl": 2.46, "As–Cl": 2.51, "Na–Cl": 2.83}, "neighbours": {"Na": "6 Cl at 2.83 Å [NaCl₆ octahedron]", "Co": "6 Cl at 2.46 Å [CoCl₆ octahedron, angles 85 to 93°]", "As": "6 Cl at 2.51 Å [AsCl₆ octahedron, angles 83 to 93°]", "Cl": "1 Co at 2.46 Å, 1 As at 2.51 Å (Co–Cl–As 96°) and 1 Na at 2.83 Å"}, "lowest_mixture_of_other_formulas": [{"formula": "AsCl3", "space_group": "P2_12_12_1", "share_of_atoms": 0.444, "formation_energy_eV_per_atom": -0.83, "structure_is_from": "the Materials Project"}, {"formula": "CoCl2", "space_group": "R-3m", "share_of_atoms": 0.333, "formation_energy_eV_per_atom": -1.074, "structure_is_from": "the Materials Project"}, {"formula": "NaCl", "space_group": "Fm-3m", "share_of_atoms": 0.222, "formation_energy_eV_per_atom": -2.086, "structure_is_from": "the Materials Project"}], "energy_above_that_mixture_meV_per_atom": 59}, "notes_on_the_results": {"notes": ["The lowest orders that were compared lie within 1 meV per magnetic atom of each other, so in this method the crystal would order only below about 10 K, if at all, unless other pairs of spins couple more strongly.", "Through its 6 Cl, Na shares corners with 6 Co and 6 As. Through its 6 Cl, Co shares edges with 3 As, and corners with 6 Na. Through its 6 Cl, As shares edges with 3 Co, and corners with 6 Na.", "The magnetic order is undecided, since the lowest states are too close to rank with confidence.", "The gap depends on the order: in r²SCAN+U and on the same k-points, another state, with a net moment of 3.0 μB per formula unit, has a gap that is 0.07 eV narrower.", "Occupations of the d shells' natural orbitals, out of 1 for each spin, with U = 2.3 eV on Co: Co, majority 1.00 × 5 and minority 0.99 × 2, 0.13 × 2, 0.04.", "The electrons with a U may settle in several states, and this is the lowest that a search found in this cell."]}, "run_times": {"relaxation_and_ground_state": ["The learned potential PET-OMat, first guess at the structure, which DFT may not use (9 atoms): 8 s on 4 vCPUs (AMD EPYC).", "r²SCAN+U single point, 11 runs: from 3 s (9 atoms, 4×4×4 k-mesh, light settings) to 16 s (9 atoms, 6×6×6 k-mesh, spin-polarised) on 4 vCPUs (AMD EPYC), summing to 1.7 min.", "r²SCAN+U single point (18 atoms, 108 k-points, spin-polarised): 7 s on 16 vCPUs (AMD EPYC).", "r²SCAN+U search for the lowest filling of the orbitals, 2 runs (12 k-points, spin-polarised, light settings): 9 s (18 atoms) and 14 s (9 atoms) on 4 vCPUs (AMD EPYC).", "r²SCAN+U relaxation (9 atoms, 4×4×4 k-mesh, spin-polarised, 6 steps): 18 s on 4 vCPUs (AMD EPYC).", "r²SCAN+U single point with band energies, 3 runs (18 atoms, 108 k-points, spin-polarised): from 9 s (bands at 7 k-points) to 23 s (bands at 34 k-points) on 16 vCPUs (AMD EPYC), summing to 45 s.", "Together these used 24 vCPU-minutes."]}}